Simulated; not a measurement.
{"property": "how strain changes a hop's barrier", "host": "hcp Ti", "formula": "Ti", "defect": "Nb on a site of Ti paired with a vacancy of Ti", "symbol": "Nb_Ti–v_Ti", "method": "Plane-wave PAW DFT in our DFT code, in a supercell of 96 sites with 4×4×3 k-points, Methfessel–Paxton smearing of 0.2 eV and the defect's own symmetry, at 0 K and without vibrations, dispersion or spin–orbit coupling. The starts are the lowest form and the highest saddle of the lowest path for long-range travel that a search with elastic bands had found in r²SCAN, without strain and with an older build. That path keeps the vacancy within 4.2 Å of the guest. PBEsol relaxed the atoms to 0.005 eV/Å without strain, and to 0.01 at each strain of the series. The saddle, to twice those forces, came from a minimum-mode search on 2×2×2 k-points that tested its curvature and order once but not its ends, and was mostly followed by relaxations across that mode and our own Newton steps along it. r²SCAN and RPBE each moved the atoms again, without strain. Each method has its own lattice and elastic constants, and its cutoff's middle is 390 eV in PBEsol, 450 eV in r²SCAN and 390 eV in RPBE. Each relaxed cell was searched for lower electronic states of that symmetry. A strained one starts from the unstrained structure and magnetic order, so another form may come lower under strain. Dipoles come from the stress less the perfect supercell's, averaged over the defect's own symmetry.", "known_error": "This kind missed its check against measurements. The main methods missed five measured migration volumes, all small and four of them in metals, by 93% of their mean size on average, and one in its sign. PBEsol came within 15% on average of ten activation volumes of diffusion in Cu, Ag, Au and Al, but those are mostly the vacancy's formation. Five interstitials' anisotropies at rest in bcc metals came within 4% on average, though four were measured only as one range. No compound or saddle's anisotropy was checked. The k-mesh suits the barrier and the migration volume, in which its error mostly cancels, but is coarse for each state's own relaxation volume and dipole. ", "definitions": "Strain and stress are positive in tension. The conventional cell's a lies along x and its b in the plane of x and y, and tensors are listed as xx, yy, zz, yz, xz and xy. The elastic dipole is minus the formation energy's slope in the strain, with the atoms' chemical potentials fixed. The relaxation volume is that energy's slope in the pressure, where 1 Å³ is 6.24 meV/GPa. It's the crystal's change of volume at a fixed number of sites. An atom's listed neighbours are only its nearest, and may leave out bonds that are over about a tenth longer. So these volumes and the series leave out the new site that a vacancy's atom may take elsewhere, which its formation volume and enthalpy would include. The barrier is the saddle's energy over the lowest form's, which needn't lie beside it, and leaves out the defect's formation. The migration dipole is the saddle's less the mean over the lowest form's orientations, and a positive migration volume means that pressure raises the barrier. Under biaxial strain the crystal is a film on the named plane with a free face, and under uniaxial stress a bar along the named direction with free sides, both by linear elasticity. Slopes are for the printed orientation under each equivalent plane or direction. The series takes at each sign the one that lowers the energy most, as if the defect could turn, and does so for the form and the saddle separately, so it gives the easiest copy of this hop, which needn't be enough for long-range travel. The barrier's slopes hold only while a strain splits the lowest form's orientations by less than kT.", "notes": ["In this host the slopes under biaxial strain or uniaxial stress may depend on the k-mesh. In three of eight repeats on a finer k-mesh in non-cubic metals, a single defect's slope under biaxial strain or uniaxial stress moved by 12 to 17%, while its volume held.", "Another form lay within 0.15 eV of the lowest, and could fall below it under strain.", "Another path's top lay within 0.15 eV of this saddle, and could come lower under strain.", "Without strain, one such path runs only within one plane, or any equivalent one, and the search found none as low that spreads further."], "host_crystal": {"space_group": "P6_3/mmc", "a_b_c_Å": {"PBEsol": [2.901, 2.901, 4.589], "r²SCAN": [2.935, 2.935, 4.637], "RPBE": [2.967, 2.967, 4.695]}, "volume_per_atom_Å3": {"PBEsol": 16.72, "r²SCAN": 17.3, "RPBE": 17.89}, "bulk_modulus_GPa": {"PBEsol": 120, "r²SCAN": 118, "RPBE": 106}, "elastic_constants_in_PBEsol_GPa": {"C11": 178, "C12": 95, "C13": 82, "C33": 201, "C44": 41, "C66": 41}}, "lowest_form": {"structure_in_PBEsol": {"point_group_within_0.04_Å": "m", "in_words": "One Nb has 11 Ti at 2.81 to 2.94 Å, and lies on a site of Ti, which in the perfect crystal has 12 neighbours at a mean 2.87 Å. A site of Ti, which in the perfect crystal has 12 neighbours at a mean 2.87 Å, is empty, with 11 Ti at 2.80 to 2.91 Å and 1 Nb at 2.89 Å from its middle.", "nearest_atoms_Å": ["Nb 0.70 -1.26 0.00", "Ti -0.70 2.93 2.25", "Ti -0.70 2.93 -2.25", "Ti -2.15 0.44 2.25", "Ti -2.15 0.44 -2.25", "Ti 0.73 0.42 2.27", "Ti 0.73 0.42 -2.27", "Ti -2.11 -1.27 0.00", "Ti -0.71 -2.08 2.33", "Ti -0.71 -2.08 -2.33", "Ti -0.69 -3.75 0.00", "Ti 2.19 -2.09 2.30", "Ti 2.19 -2.09 -2.30", "Ti 2.16 1.30 0.00", "Ti -2.19 3.74 0.00", "Ti 0.79 3.75 0.00", "Ti -3.61 1.31 0.00", "Ti 3.64 -1.25 0.00", "Ti 2.21 -3.79 0.00"]}, "elastic_dipole_eV": {"PBEsol": [-3.9, -4.3, -4.6, 0.0, 0.0, -0.5], "r²SCAN": [-3.4, -3.9, -5.1, 0.0, 0.0, -0.5], "RPBE": [-3.3, -3.8, -4.3, 0.0, 0.0, -0.5]}, "relaxation_volume_Å3": {"PBEsol": -5.7, "r²SCAN": -5.6, "RPBE": -5.8}}, "saddle": {"structure_in_PBEsol": {"point_group_within_0.04_Å": "1", "in_words": "One Nb has 9 Ti at 2.73 to 2.86 Å and 1 Ti at 3.04 Å, and lies 0.29 Å from a site of Ti, which in the perfect crystal has 12 neighbours at a mean 2.87 Å. A site of Ti, which in the perfect crystal has 12 neighbours at a mean 2.87 Å, is empty, with 1 Ti at 1.97 Å, 9 Ti at 2.70 to 2.97 Å, 1 Nb at 3.01 Å and 1 Ti at 3.15 Å from its middle. The host's other largest moves are Ti by 1.00 Å.", "nearest_atoms_Å": ["Nb -0.11 -0.91 -1.19", "Ti 1.33 -0.64 1.17", "Ti -1.27 1.70 -0.99", "Ti -1.27 1.71 3.39", "Ti -1.40 -1.65 -3.48", "Ti 1.56 1.63 -1.01", "Ti -2.87 -0.80 -1.11", "Ti -1.44 -3.34 -1.11", "Ti 1.57 1.67 3.42", "Ti -1.41 -1.60 1.18", "Ti 1.47 3.36 1.19", "Ti 1.55 -3.17 -1.00", "Ti 1.57 -1.57 -3.39", "Ti 0.13 0.92 -3.37", "Ti -2.77 0.85 1.20", "Ti -1.33 3.46 1.20", "Ti 0.01 -0.82 3.61", "Ti 3.26 1.00 1.19"]}, "change_in_the_cell's_moment_μB": {"PBEsol": 0.0, "r²SCAN": 1.7, "RPBE": 0.0}, "guest's_moment_μB": {"PBEsol": 0.0, "r²SCAN": 0.0, "RPBE": 0.0}, "elastic_dipole_eV": {"PBEsol": [0.2, -10.0, -6.6, 0.3, 0.2, 4.4], "r²SCAN": [1.1, -8.8, -6.4, 0.3, 0.4, 5.4], "RPBE": [0.7, -8.5, -6.1, 0.3, 0.3, 4.5]}, "relaxation_volume_Å3": {"PBEsol": -7.3, "r²SCAN": -6.4, "RPBE": -7.0}}, "hop": {"largest_moves_between_its_ends": "Ti by (1.5, -2.5, 0.0) Å", "barrier_eV": {"PBEsol": 0.38, "r²SCAN": 0.47, "RPBE": 0.47}, "migration_dipole_eV": {"PBEsol": [4.3, -5.9, -2.0, 0.3, 0.2, 4.4], "r²SCAN": [4.7, -5.2, -1.3, 0.3, 0.4, 5.4], "RPBE": [4.2, -4.9, -1.8, 0.3, 0.3, 4.5]}, "migration_volume_Å3": {"PBEsol": -1.6, "r²SCAN": -0.8, "RPBE": -1.2}, "slopes_of_the_barrier": {"meV_per_%_of_biaxial_strain": {"(0 0 1)": {"PBEsol": 0, "r²SCAN": -5, "RPBE": -7}}, "meV_per_%_of_strain_under_uniaxial_stress": {"[1 0 0]": {"PBEsol": -73, "r²SCAN": -69, "RPBE": -66}, "[1 1 0]": {"PBEsol": -18, "r²SCAN": -32, "RPBE": -25}, "[0 1 0]": {"PBEsol": 91, "r²SCAN": 96, "RPBE": 84}}}, "classical_rates_with_an_assumed_prefactor_of_1e13_per_s": {"at_400_°C": {"log10_of_hops_per_s": {"PBEsol": 10.1, "r²SCAN": 9.5, "RPBE": 9.5}, "factor_at_1_GPa_of_pressure": {"PBEsol": 1.2, "r²SCAN": 1.1, "RPBE": 1.1}, "range_of_the_methods_in_decades": 0.6}}}, "agreement_of_the_methods": "Each of the defect's volumes and slopes has 3 methods. Of the 6 that aren't close to zero, they agree on every sign, and their range is a median 12% of the largest size. With PBEsol in VASP at 600 eV, on the same lattice, elastic constants and k-points, the migration volume is -1.6 Å³ against -1.6, which differs by 0% of the host's volume per atom. Its dipole's components change by up to 0.0 eV and its principal values by 0.0, of at most 7.5.", "series_in_PBEsol": {"hydrostatic_pressure": {"volume_change_%": [-1.5, 0.0, 1.5], "pressure_GPa": [1.85, 0.0, -1.74], "lowest_form": {"mean_distance_from_Nb_to_its_11_nearest_Ti_Å": [2.856, 2.869, 2.883], "mean_distance_from_an_empty_site_of_Ti_to_its_neighbours_Å": [2.829, 2.848, 2.869]}, "saddle": {"mean_distance_from_Nb_to_its_10_nearest_Ti_Å": [2.812, 2.825, 2.838], "mean_distance_from_an_empty_site_of_Ti_to_its_neighbours_Å": [2.779, 2.797, 2.812]}, "barrier_eV": [0.364, 0.382, 0.399]}, "biaxial_strain_on_(0 0 1)": {"strain_%": [-2.0, -1.0, 0.0, 1.0, 2.0], "stress_GPa": [-4.26, -2.1, 0.0, 2.02, 3.93], "volume_change_per_unit_strain": 1.18, "lowest_form": {"mean_distance_from_Nb_to_its_11_nearest_Ti_Å": [2.851, 2.86, 2.869, 2.879, 2.889], "mean_distance_from_an_empty_site_of_Ti_to_its_neighbours_Å": [2.826, 2.838, 2.848, 2.859, 2.87]}, "saddle": {"mean_distance_from_Nb_to_its_10_nearest_Ti_Å": [2.808, 2.816, 2.825, 2.835, 2.846], "mean_distance_from_an_empty_site_of_Ti_to_its_neighbours_Å": [2.774, 2.785, 2.797, 2.808, 2.819]}, "barrier_eV": [0.359, 0.376, 0.382, 0.375, 0.353]}, "uniaxial_stress_along_[1 0 0]_unless_another_is_named": {"strain_%": [-1.0, 0.0, 1.0], "stress_GPa": [-1.24, 0.0, 1.11], "volume_change_per_unit_strain": 0.34, "lowest_form": {"direction": ["[1 1 0]", null, "[0 1 0]"], "mean_distance_from_Nb_to_its_11_nearest_Ti_Å": [2.864, 2.869, 2.87], "mean_distance_from_an_empty_site_of_Ti_to_its_neighbours_Å": [2.846, 2.848, 2.85]}, "saddle": {"direction": ["[0 1 0]", null, "[1 0 0]"], "mean_distance_from_Nb_to_its_10_nearest_Ti_Å": [2.823, 2.825, 2.826], "mean_distance_from_an_empty_site_of_Ti_to_its_neighbours_Å": [2.795, 2.797, 2.798]}, "barrier_eV": [0.3, 0.382, 0.315]}}, "run_times": ["PBEsol relaxation and search for lower states of the perfect supercell, in our DFT code (96 atoms): 50 s on 32 vCPUs (AMD EPYC).", "PBEsol relaxation and search for lower states, in our DFT code (95 atoms): 536 s on 32 vCPUs (AMD EPYC).", "PBEsol relaxations and searches for lower states under strain of the perfect supercell, in our DFT code, 5 runs (96 atoms): 106 to 193 s each on 32 vCPUs (AMD EPYC).", "PBEsol relaxations and searches for lower states under strain, in our DFT code, 3 runs (95 atoms): 1,602 to 2,759 s each on 32 vCPUs (AMD EPYC, Intel Xeon).", "PBEsol saddle search, in our DFT code (95 atoms): 640 s on 32 vCPUs (Intel Xeon).", "PBEsol saddle search and search for lower states, in our DFT code (95 atoms): 904 s on 32 vCPUs (Intel Xeon).", "PBEsol saddle searches and searches for lower states under strain, in our DFT code, 3 runs (95 atoms): 1,303 to 5,257 s each on 32 vCPUs (AMD EPYC, Intel Xeon).", "r²SCAN relaxation and search for lower states of the perfect supercell, in our DFT code (96 atoms): 77 s on 32 vCPUs (AMD EPYC).", "r²SCAN relaxation and search for lower states, in our DFT code (95 atoms): 5,472 s on 32 vCPUs (Intel Xeon).", "r²SCAN saddle search and search for lower states, in our DFT code (95 atoms): 6,573 s on 32 vCPUs (Intel Xeon).", "RPBE relaxation and search for lower states of the perfect supercell, in our DFT code (96 atoms): 51 s on 32 vCPUs (AMD EPYC).", "RPBE relaxation and search for lower states, in our DFT code (95 atoms): 879 s on 32 vCPUs (Intel Xeon).", "RPBE saddle search and search for lower states, in our DFT code (95 atoms): 913 s on 32 vCPUs (AMD EPYC)."]}